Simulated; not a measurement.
{"formula": "ZrNbAl2", "space_group": "P4/mmm", "property": "orbital make-up of the electronic states", "method": {"name": "r²SCAN, with Löwdin's projections of the states", "program": "our DFT code", "known_error": "In our tests on 61 crystals, our DFT code and VASP agreed within 0.05 eV on a centre and 1 point on a share nine times in ten, but another choice of orbitals often changes a share by 10 to 60% of itself, and typically moves a centre by 0.1 eV, or by 0.3 for an early metal's d and 0.7 for a metal's p."}, "notes": ["Our DFT code projects the states on free atoms' orbitals, made orthogonal by Löwdin's method, and our own script averages over energy, so counts and shares are approximate.", "A shell's centre is the mean energy of the middle 80% of its filled states, over all its element's atoms, and its marks are the means around their 10% and 90% points. Its count includes its share of the bonds, so a formally empty shell has one too.", "Energies are from the Fermi level, and states are counted down to −17 eV. A shell may have gaps between its marks, so its centre is a mean and needn't be a level. Weight in a distant band can pull a mark far out, and the centre too.", "Densities of states are of both spins, and are converged to about 5%, except beside narrow peaks and in dips. Those at the Fermi level are averaged over about 0.1 eV, so beside a steep edge they take in its tail.", "The rest of the states lies in shells that aren't named, such as most elements' outer s, or in no orbital, as between the atoms. Most metals' empty p shells aren't projected on, so their neighbours' counts and shares take in part of that weight."], "structure": {"cell": {"a": 4.144, "c": 4.172}, "sites": [["Zr", "1a", 0, 0, 0], ["Nb", "1c", 0.5, 0.5, 0], ["Al", "2e", 0, 0.5, 0.5]], "relaxed_in": "r²SCAN", "starting_structure": "a calculated one from the Alexandria database"}, "values": {"filled_shells": {"Zr 4d": {"electrons_per_atom": 3.2, "centre_eV": -1.99, "lower_mark_eV": -4.9, "upper_mark_eV": -0.4}, "Nb 4d": {"electrons_per_atom": 4.4, "centre_eV": -1.9, "lower_mark_eV": -4.5, "upper_mark_eV": -0.4}, "Al 3p": {"electrons_per_atom": 2.2, "centre_eV": -2.93, "lower_mark_eV": -6.3, "upper_mark_eV": -0.8}}, "states_at_the_fermi_level_per_eV_per_atom": 0.5, "mean_states_per_eV_per_atom_in_ranges_from_the_fermi_level": {"−1.5 to 0 eV": 0.7, "−0.3 to 0 eV": 0.6, "0 to 0.3 eV": 0.44, "0 to 1.5 eV": 0.6}, "shares_at_the_fermi_level_percent": {"Nb 4d": 43, "Zr 4d": 31, "Al 3p": 17, "the rest": 8}, "states_at_the_fermi_level_per_eV_per_atom_of_its_element": {"Zr 4d": 0.63, "Nb 4d": 0.86, "Al 3p": 0.17}}, "ground_state": {"method": "r²SCAN", "program": "our DFT code", "energy_above_hull_meV_per_atom": 103, "magnetic_order": "none"}, "notes_on_the_results": {"notes": ["Within 1.5 eV of the Fermi level the density of states, per eV and atom and averaged over about 0.1 eV, is highest (0.85) at +1.25 eV. Within 1.5 eV of the Fermi level it is lowest (0.42) at +0.20 eV."]}, "run_times": {"this_property": ["Our DFT code, r²SCAN single point with density of states (4 atoms, 9×9×9 k-mesh, 16×16×16 k-mesh for the density of states): 21 s on 4 vCPUs (Intel Xeon)."]}}